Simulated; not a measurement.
{"formula": "Ti3Rh2Au", "space_group": "P4/mmm", "property": "optical response and colour of a metal", "method": {"name": "r²SCAN", "program": "dft", "known_error": "In our tests on 21 metals, its reflectance near 633 nm missed the measured one by 4 percentage points in the median, but by 19 to 28 in copper, TiN and AuAl₂, and in an earlier test by 38 in VN."}, "notes": ["The spectrum is that of independent particles, without local fields or spin–orbit coupling. The free electrons' damping isn't calculated, but taken as 0.1 eV. The transitions between bands are smeared by 0.1 eV, and their lifetimes, which would smooth peaks and dips, are left out.", "A reflectance is a flat surface's at normal incidence, and the colour is that of its mirror reflection in daylight. They and ε are means over polarisations. The film is free-standing and has that mean ε, and the sunlight is AM1.5G. The sphere is far smaller than the wavelength, and a value for a range is a mean over photon energy. The dip is the lowest clear local minimum from 390 to 750 nm, and its place is only rough.", "These are the figures of the magnetic order that is given, and can change much with that order. The plasma energy and colour can be far off if the moments are false.", "The lowest plasmon is taken as the first energy at which ε₁ rises through zero with an ε₂ under 2, or under 5 if that zero is sharp. The strongest peak of energy loss can lie far higher. Over 8 eV ε₁ often grazes zero, so the plasmon can be many eV wide, and another zero could have counted. Its energy hasn't been tested against measurement.", "The remaining notes are on the crystal's structure and ground state.", "r²SCAN can give a metal moments that are too large, or that the real one lacks, and can choose the wrong order."], "values": {"unscreened_plasma_energy_of_free_electrons_eV": 4.07, "least_unscreened_plasma_energy_over_polarisations_eV": 3.41, "polarisation_of_plasmon_and_onset": "across c", "lowest_plasmon_eV": 11.51, "interband_onset_eV": null, "reflectance_percent": {"450 nm": 47, "550 nm": 47, "633 nm": 54, "650 nm": 56}, "permittivity_at_633_nm": {"ε1": -3.0, "ε2": 17}, "dip_in_reflectance": {"wavelength_nm": 440, "reflectance_percent": 46}, "interband_ε2": {"0.5 eV": 78, "0.75 eV": 66, "1 eV": 42, "1.25 eV": 37, "1.5 eV": 29, "2 eV": 16, "3 eV": 17, "5 eV": 12}, "plasmonic_quality_−ε1/ε2_at_633_nm": 0.18, "colour_CIELAB": {"L*": 75, "a*": 3, "b*": 2, "C*": 4}, "sunlight_absorbed_by_an_opaque_piece_percent": 40, "daylight_through_a_10_nm_film_percent": 28, "width_of_hyperbolic_range_eV": 0.0, "absorption_of_a_small_sphere_in_water_um2_per_um3": {"400 to 700 nm": 14, "700 to 1350 nm": 4.7}, "mean_interband_ε2_from_800_to_2500_nm": 49}, "structure": {"cell": {"a": 2.953, "c": 10.683}, "sites": [["Ti", "1a", 0, 0, 0], ["Ti", "2g", 0, 0, 0.3162], ["Rh", "2h", 0.5, 0.5, 0.149], ["Au", "1d", 0.5, 0.5, 0.5]], "relaxed_in": "r²SCAN", "starting_structure": "a calculated one from the Alexandria database"}, "ground_state": {"method": "r²SCAN", "program": "dft", "energy_above_hull_meV_per_atom": 32, "magnetic_order": "ferromagnetic"}, "notes_on_the_results": {"notes": ["The free electrons' plasma energy is 4.07 eV (4.4 across c and 3.4 along c). The plasmon is given for light polarised across c, where the crystal conducts best. That polarisation's ε₁ first rises through zero at 2.15 eV, but with an ε₂ of 16 that is too damped to count as a plasmon. The lowest zero that is sharp, or has little loss, is the plasmon at 11.51 eV.", "For light polarised across c, the ε₂ of the transitions between bands is already over 1 at 0.3 eV, the lowest energy that is looked at, so no onset is given. A clear window, in which it stays under 1 just above the plasmon, is looked for only where the plasmon lies under 5 eV.", "At 633 nm, depending on the polarisation, it reflects 56% across c and 50% along c, a contrast of 6 points.", "The absorption of a small sphere of it in water has no strong, clear peak between 0.5 and 5 eV, but rises to 44 μm² per μm³ by 5 eV. The sphere's plasmon needs ε₁ near −3.5 and a small ε₂.", "From 3.14 eV to 4.23 eV, ε₁ is negative for one polarisation and positive for another, and that is the widest of several such stretches. But to count as hyperbolic it has to be larger in size than ε₂ in both, and no such range is 0.05 eV wide. Within that stretch it comes nearest at 3.92 eV, where ε is −1.8 + 15i across c and 2.1 + 18i along c."]}, "run_times": {"this_property": ["r²SCAN single point with independent-particle optics (6 atoms, 1,152 k-points, 101 bands, k·p interpolation between the k-points, spin-polarised): 2.7 min on 4 vCPUs (AMD EPYC)."]}}